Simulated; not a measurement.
{"formula": "Cd2Ti3O8", "space_group": "C2/m", "property": "relaxed structure and formation energy", "method": {"name": "r²SCAN", "program": "dft", "known_error": "On oxides and halides in our tests, it missed measured formation enthalpies by 0.07 eV per atom and volumes by 1% on average. Its competing phases and elements may have used any of our builds. Put on one zero, their energies agreed within 0.13 meV per atom in nine of ten, but about one magnetic run in fifty ended in another state."}, "notes": ["A learned potential took the relaxation's first steps, and DFT finished it. No distortion of lower symmetry was looked for, except any that an order of spins or orbitals brings, so the crystal may be unstable against one.", "The hull is built from a list of measured and predicted phases of these elements, in the same method. Most of those were relaxed by a learned potential and then loosely by DFT, which in a few left the potential's cell as it was.", "In our tests the cohesive energies of 22 transition metals missed by 0.4 eV per atom on average, and a compound carries its elements' errors in proportion.", "A label such as Ti1 counts that element's sites, in the structure's order.", "The formation energy is relative to hcp Cd, ω-Ti (lower in r²SCAN than its usual form) and O₂ molecules.", "Our list of phases has no other structure of this formula, so none was compared.", "The gap in r²SCAN is typically 20 to 30% too narrow, by our tests."], "structure": {"cell": {"a": 10.965, "b": 6.047, "c": 5.06, "beta": 111.31}, "sites": [["Cd", "4i", 0.279, 0, 0.8384], ["Ti", "2a", 0, 0, 0], ["Ti", "4h", 0, 0.2664, 0.5], ["O", "4i", 0.1001, 0, 0.4085], ["O", "4i", 0.3963, 0, 0.5521], ["O", "8j", 0.1055, 0.2218, 0.8973]], "relaxed_in": "r²SCAN", "before_relaxation": {"source": "a calculated one from the Alexandria database", "space_group": "C2/m", "cell": {"a": 11.13, "b": 6.109, "c": 5.113, "beta": 111.3}, "sites": [["Cd", "4i", 0.2788, 0, 0.8375], ["Ti", "2a", 0, 0, 0], ["Ti", "4h", 0, 0.2666, 0.5], ["O", "4i", 0.0994, 0, 0.4076], ["O", "4i", 0.3973, 0, 0.5528], ["O", "8j", 0.105, 0.2217, 0.897]]}}, "values": {"formation_energy_eV_per_atom": -2.715, "energy_above_hull_meV_per_atom": 12, "cohesive_energy_eV_per_atom": 5.71, "band_gap_eV": 2.95, "gap_is_direct": false, "least_direct_gap_eV": 3.06, "density_g_per_cm3": 5.27, "volume_Å3_per_atom": 12.02, "magnetic_order": "none", "dimensions_of_bonding": 3, "is_polar": false, "nearest_neighbours_Å": {"Ti–O": 1.89, "Cd–O": 2.23}, "neighbours": {"Cd": "6 O at 2.23 to 2.43 Å [CdO₆ trigonal prism]", "Ti1": "6 O at 1.96 Å [TiO₆ octahedron, angles 83 to 97°]", "Ti2": "6 O (2 at 1.89, 2 at 1.94 and 2 at 2.09 Å) [TiO₆ octahedron, uneven bonds, angles 79 to 99°]", "O1": "3 Ti (1 at 1.96 and 2 at 2.09 Å) and 1 Cd at 2.34 Å", "O2": "2 Ti at 1.89 Å (97° apart) and 1 Cd at 2.26 Å", "O3": "2 Ti at 1.94 and 1.96 Å (101° apart) and 2 Cd at 2.23 and 2.43 Å"}, "shortest_distances_of_other_pairs_Å": {"Ti–Ti": 2.82, "Cd–Ti": 3.33, "Cd–Cd": 3.6}, "lowest_mixture_of_other_formulas": [{"formula": "CdTiO3", "space_group": "R-3", "share_of_atoms": 0.769, "formation_energy_eV_per_atom": -2.547, "structure_is_from": "the Materials Project"}, {"formula": "TiO2", "space_group": "I4_1/amd", "share_of_atoms": 0.231, "formation_energy_eV_per_atom": -3.326, "structure_is_from": "the Materials Project"}], "energy_above_that_mixture_meV_per_atom": 12}, "notes_on_the_results": {"notes": ["Through its 6 O, Cd shares edges with 2 Cd and 3 Ti, and corners with 7 Ti. Through its 6 O, Ti1 shares edges with 2 Cd and 4 Ti, and corners with 6 Cd. Through its 6 O, Ti2 shares edges with 2 Cd and 4 Ti, and corners with 4 Cd.", "The TiO₂ in the mixture lies 14 meV per atom below its usual form, which is in space group P4_2/mnm (COD 9001681).", "The relaxed crystal is itself among the listed phases, one from Alexandria.", "No moments survive from a start with parallel spins.", "The band gap is indirect, from a point near k = (0.26, 0, 0.22) to the zone-boundary point k = (1, 0, 0). The least direct gap lies at a point near k = (0.49, 0, 0.06). Here k is in the reciprocal axes of the conventional cell."]}, "run_times": {"relaxation_and_ground_state": ["The learned potential PET-MAD, first guess at the structure, which DFT may not use (13 atoms): 17 s on 4 vCPUs (AMD EPYC).", "r²SCAN single point, 2 runs (13 atoms): 10 s (252 k-points) and 20 s (60 k-points, spin-polarised) on 4 vCPUs.", "r²SCAN relaxation (13 atoms, 60 k-points, 6 steps): 8 s on 4 vCPUs (AMD EPYC 9R45).", "r²SCAN single point with band energies, 3 runs (13 atoms, 60 k-points): from 7 s (bands at 17 k-points) to 25 s (bands at 113 k-points) on 4 vCPUs, summing to 41 s.", "Together these used 6.4 vCPU-minutes."]}}